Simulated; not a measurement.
{"formula": "Ta6Mo", "space_group": "R-3m", "property": "Bader charges", "method": {"name": "r²SCAN, with Bader's analysis of the density", "program": "our DFT code", "known_error": "In our tests on over 100 crystals, our DFT code's and VASP's mean charges of an element differed by 0.01 e in the median, and by about 0.3 e at most, in perchlorates, where our DFT code's match a calculation with all the electrons."}, "notes": ["Sites are numbered by element in the order of the structure's list, and are given only where an element's atoms differ by 0.05 e or more.", "A Bader charge is not an oxidation state: in a salt it's usually smaller, and in an alloy it also counts how the atoms share the space.", "Our own script averages the atoms' charges, and gives any maximum of the density on a bond between two like atoms of a non-metal or metalloid to those atoms.", "Electrons between the atoms, as in an electride, count as an atom's unless the density has a maximum there.", "The values leave out spin–orbit coupling."], "structure": {"cell": {"a": 4.656, "c": 19.739}, "sites": [["Ta", "6c", 0, 0, 0.1408], ["Ta", "6c", 0, 0, 0.2874], ["Ta", "6c", 0, 0, 0.4306], ["Mo", "3a", 0, 0, 0]], "relaxed_in": "r²SCAN", "starting_structure": "a calculated one from the Alexandria database"}, "values": {"mean_charges_e": {"Ta": 0.11, "Mo": -0.63}, "charges_of_unlike_sites_e": {"Ta1": 0.12, "Ta2": 0.24, "Ta3": -0.03}, "mean_basin_volumes_Å3": {"Ta": 17.5, "Mo": 18.7}}, "ground_state": {"method": "r²SCAN", "program": "our DFT code", "energy_above_hull_meV_per_atom": 29, "magnetic_order": "none"}, "notes_on_the_results": {"notes": ["The remaining notes are on the crystal's structure and ground state.", "Another structure of this formula, one from Alexandria in space group C2/m, lies 20 meV per atom below the crystal."]}, "run_times": {"this_property": ["Our DFT code, r²SCAN single point with Bader charges (7 atoms, 864 k-points): 62 s on 4 vCPUs (Intel Xeon)."]}}